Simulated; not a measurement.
{"material": "amorphous Hf₀.₈Be₀.₂O₁.₁N₀.₄₇ on Si", "family": "amorphous insulators on silicon, germanium and other cubic channels", "design": {"channel": "Si", "host": "Hf", "guest": "Be", "share": 0.2, "nitrogen": 0.3}, "what": "one periodic stack of amorphous Hf₀.₈Be₀.₂O₁.₁N₀.₄₇ and Si(001), with two interfaces", "formula": "Be9Hf37N26O60Si88", "method": "A stack is periodic, with two abrupt interfaces on Si(001), and has no native oxide, interlayer, hydrogen or fixed charge. The insulator has just enough extra anions to take the electrons of the faces' cut bonds. The insulator was melted and quenched between the faces by the learned potential PET-MAD, with every mass set to 25 u, under restraints that keep the channel whole, its back bonds free of anions, the anions apart and the film unpolarised. Then r²SCAN relaxed it for up to about eight steps at one k-point, with the channel's inner planes held, and lined up the two sides by the potentials at their atoms. The insulator's edges are medians over 6 cells of the glass alone, which PET-MAD quenched and r²SCAN relaxed. They are from PBE0 with 1/ε∞ of exact exchange, in one snapshot of PET-MAD's zero-point and 300 K vibrations. The channel's edges are HSE06's at r²SCAN's lattice, with the valence edge raised as spin–orbit coupling raises r²SCAN's. The code is our DFT code, but for the channel's lattice and spin–orbit shift and the glass's ε∞, which are VASP's.", "check_against_measurements": {"summary": "This method failed its check, against internal photoemission from one group on 12 channels and photoemission from seven groups on silicon. Between channels, a change in the insulator's conduction edge over the channel's valence edge was 0.68 eV off (root mean square), where 0.5 was allowed and predicting no change gives 0.70. A change of insulator was 0.69 eV off for electrons, against 0.64, and 0.87 for holes, against 0.92. Without silica, both were about twice as far off as predicting no change. Against internal photoemission, the conduction edges of insulators other than silica lay 0.5 eV too low on silicon, on average, and 0.5 eV too high on germanium. Barriers for holes were 0.7 eV too high on average, and Al₂O₃'s and HfO₂'s on silicon 0.9 to 2.3 eV too high. Nine of the alloy channels weren't compared, SiGe among them. The channel's gap, which the barrier for electrons subtracts, is unchecked, as are the density, the permittivity and the bonds.", "properties": {}}, "caveats": ["The potential feels no long-range field, and it sets where the ions near the interface end up, and so the interface's dipole. Melting eight pairs again in r²SCAN moved their mean barriers by up to 0.7 eV, and the standard errors leave that out.", "A stack has a gap if r²SCAN gives it over 0.3 eV at its one k-point. The others are averaged in, and the mean is unsound if they are the majority.", "By our own rule, a cell is partly crystallised if its cations' strongest Bragg peak is over half a perfect crystal's. Glassy ones have 0.15 to 0.4 of it, and some lie between.", "The hybrid's gaps of these glasses can miss those of real films by about 2 eV either way. Silica's is 9.9 eV against a measured 8.9 (Afanas'ev and Stesmans, 2000)."], "against_photoemission": "This very pair wasn't compared. In the check's HfO₂ on Si, the insulator's conduction edge over the channel's valence edge is 0.65 eV below the median of 3 series of measurements (whose values span 0.1 eV), and the barrier for holes is 1.12 eV above the median of 6 series of measurements (whose values span 0.6 eV). In the check's Hf₀.₉Si₀.₁O₂ on Si, the insulator's conduction edge over the channel's valence edge is 0.25 eV below one group's measured value, and the barrier for holes is 0.63 eV above one group's measured value. Nitrogen moves the valence edge, and this design may miss by another amount.", "this_stack": {"electron_barrier_ev": 1.508, "hole_barrier_ev": 1.671, "r2scan_gap_at_one_k_point_ev": 0.532}, "mean_of_all_stacks": {"electron_barrier_ev": 1.17, "hole_barrier_ev": 2.009, "percent_with_a_gap": 80.0}, "partly_crystallised": false, "strongest_bragg_peak_of_the_cations": 0.194, "mean_atom_of_the_channel_faces": {"bonds_to_insulator_anions": 1.938, "bonds_to_insulator_cations": 0.0, "bonds_along_the_face": 0.0, "share_with_under_four_bonds": 0.125}, "largest_force_left_ev_angstrom": 0.127, "quench_ps": 13.8, "structure_from_learned_potential": {"lattice_angstrom": [[10.88, 0.0, 0.0], [0.0, 10.88, 0.0], [0.0, 0.0, 30.399]], "sites_fractional": [["Si", 0.0273, 0.0207, 0.4562], ["Si", 0.2104, 0.2396, 0.4538], ["Si", 0.0349, 0.527, 0.4364], ["Si", 0.2555, 0.7134, 0.4474], ["Si", 0.5191, 0.0296, 0.4548], ["Si", 0.7426, 0.2225, 0.4491], ["Si", 0.5252, 0.5174, 0.445], ["Si", 0.7173, 0.7539, 0.4503], ["Si", 0.1198, 0.365, 0.399], ["Si", 0.3716, 0.1382, 0.4108], ["Si", 0.1352, 0.8742, 0.411], ["Si", 0.3805, 0.6126, 0.3975], ["Si", 0.6365, 0.3709, 0.4051], ["Si", 0.8811, 0.1118, 0.4049], ["Si", 0.6129, 0.8848, 0.4025], ["Si", 0.8716, 0.6397, 0.4081], ["Si", 0.9908, 0.2427, 0.3571], ["Si", 0.2552, 0.0021, 0.3628], ["Si", 0.0058, 0.7564, 0.3617], ["Si", 0.2467, 0.4939, 0.3559], ["Si", 0.4994, 0.2523, 0.3607], ["Si", 0.7498, 0.9988, 0.3583], ["Si", 0.4992, 0.7516, 0.3567], ["Si", 0.7554, 0.5034, 0.3604], ["Si", 0.125, 0.125, 0.3132], ["Si", 0.375, 0.375, 0.3132], ["Si", 0.125, 0.625, 0.3132], ["Si", 0.375, 0.875, 0.3132], ["Si", 0.625, 0.125, 0.3132], ["Si", 0.875, 0.375, 0.3132], ["Si", 0.625, 0.625, 0.3132], ["Si", 0.875, 0.875, 0.3132], ["Si", 0.0, 0.0, 0.2684], ["Si", 0.25, 0.25, 0.2684], ["Si", 0.0, 0.5, 0.2684], ["Si", 0.25, 0.75, 0.2684], ["Si", 0.5, 0.0, 0.2684], ["Si", 0.75, 0.25, 0.2684], ["Si", 0.5, 0.5, 0.2684], ["Si", 0.75, 0.75, 0.2684], ["Si", 0.125, 0.375, 0.2237], ["Si", 0.375, 0.125, 0.2237], ["Si", 0.125, 0.875, 0.2237], ["Si", 0.375, 0.625, 0.2237], ["Si", 0.625, 0.375, 0.2237], ["Si", 0.875, 0.125, 0.2237], ["Si", 0.625, 0.875, 0.2237], ["Si", 0.875, 0.625, 0.2237], ["Si", 0.0, 0.25, 0.1789], ["Si", 0.25, 0.0, 0.1789], ["Si", 0.0, 0.75, 0.1789], ["Si", 0.25, 0.5, 0.1789], ["Si", 0.5, 0.25, 0.1789], ["Si", 0.75, 0.0, 0.1789], ["Si", 0.5, 0.75, 0.1789], ["Si", 0.75, 0.5, 0.1789], ["Si", 0.125, 0.125, 0.1342], ["Si", 0.375, 0.375, 0.1342], ["Si", 0.125, 0.625, 0.1342], ["Si", 0.375, 0.875, 0.1342], ["Si", 0.625, 0.125, 0.1342], ["Si", 0.875, 0.375, 0.1342], ["Si", 0.625, 0.625, 0.1342], ["Si", 0.875, 0.875, 0.1342], ["Si", 0.9996, 0.0006, 0.0901], ["Si", 0.2495, 0.2455, 0.0887], ["Si", 0.0003, 0.5013, 0.0917], ["Si", 0.2488, 0.7498, 0.0906], ["Si", 0.5011, 0.0023, 0.0857], ["Si", 0.7478, 0.2533, 0.0852], ["Si", 0.5002, 0.504, 0.0888], ["Si", 0.749, 0.7474, 0.0878], ["Si", 0.1178, 0.3726, 0.0481], ["Si", 0.3755, 0.134, 0.0389], ["Si", 0.1487, 0.8966, 0.0482], ["Si", 0.3727, 0.628, 0.0446], ["Si", 0.6277, 0.3959, 0.0399], ["Si", 0.8785, 0.1191, 0.042], ["Si", 0.6259, 0.8691, 0.0405], ["Si", 0.8828, 0.6212, 0.0447], ["Si", 0.9812, 0.2755, 0.9985], ["Si", 0.2875, 1.0, 0.9836], ["Si", 0.9877, 0.7937, 0.0199], ["Si", 0.2569, 0.4827, 0.0056], ["Si", 0.4788, 0.292, 0.9963], ["Si", 0.7773, 0.9677, 0.9969], ["Si", 0.4718, 0.7695, 0.9971], ["Si", 0.7866, 0.4928, 0.9914], ["O", 0.1665, 0.4818, 0.6479], ["O", 0.1543, 0.5894, 0.8139], ["O", 0.6078, 0.9123, 0.7708], ["Hf", 0.3584, 0.4655, 0.6456], ["O", 0.7435, 0.1898, 0.7974], ["Hf", 0.1665, 0.3738, 0.9151], ["N", 0.6748, 0.2122, 0.6497], ["O", 0.3677, 0.8775, 0.9949], ["Hf", 0.6103, 0.8154, 0.7122], ["O", 0.1366, 0.8423, 0.8437], ["Hf", 0.9749, 0.4469, 0.6631], ["O", 0.6079, 0.6418, 0.4601], ["N", 0.3841, 0.8289, 0.8538], ["O", 0.3279, 0.064, 0.8452], ["N", 0.9014, 0.1275, 0.7171], ["O", 0.6949, 0.9968, 0.6906], ["O", 0.503, 0.1428, 0.7791], ["Hf", 0.3033, 0.4623, 0.8257], ["N", 0.3927, 0.6155, 0.8025], ["Hf", 0.518, 0.722, 0.6174], ["Hf", 0.3143, 0.8017, 0.6876], ["Hf", 0.8599, 0.7272, 0.6416], ["Hf", 0.4369, 0.1728, 0.8982], ["Hf", 0.2621, 0.7449, 0.7985], ["O", 0.1756, 0.8188, 0.6358], ["O", 0.256, 0.7543, 0.9235], ["O", 0.6353, 0.8599, 0.8524], ["O", 0.9524, 0.9577, 0.4975], ["Be", 0.4801, 0.9908, 0.5572], ["Hf", 0.6479, 0.3874, 0.6715], ["O", 0.8167, 0.8527, 0.7443], ["Hf", 0.7515, 0.7807, 0.8065], ["O", 0.3482, 0.7058, 0.4914], ["O", 0.4699, 0.8507, 0.5716], ["N", 0.5731, 0.6385, 0.5596], ["Hf", 0.5116, 0.5382, 0.7559], ["O", 0.0418, 0.6413, 0.9056], ["N", 0.0462, 0.3833, 0.8667], ["O", 0.6775, 0.722, 0.6578], ["O", 0.7701, 0.1067, 0.5645], ["O", 0.7338, 0.3436, 0.8854], ["Hf", 0.8859, 0.2817, 0.8404], ["N", 0.5799, 0.1069, 0.8604], ["N", 0.8219, 0.6859, 0.8634], ["O", 0.7966, 0.4727, 0.6516], ["N", 0.9014, 0.8687, 0.9803], ["O", 0.6528, 0.3041, 0.5623], ["Hf", 0.5433, 0.453, 0.5609], ["Hf", 0.419, 0.6776, 0.8914], ["O", 0.2066, 0.9672, 0.695], ["O", 0.9676, 0.8498, 0.6732], ["Hf", 0.9922, 0.5684, 0.843], ["O", 0.8047, 0.2712, 0.4935], ["N", 0.3001, 0.2956, 0.8778], ["Hf", 0.0527, 0.2334, 0.7407], ["N", 0.0143, 0.1671, 0.8062], ["O", 0.0238, 0.0508, 0.6343], ["O", 0.1747, 0.6096, 0.5503], ["Hf", 0.53, 0.07, 0.6576], ["O", 0.1544, 0.9771, 0.9572], ["O", 0.9826, 0.6094, 0.6186], ["Hf", 0.4747, 0.9621, 0.8166], ["Be", 0.2106, 0.9764, 0.7504], ["N", 0.5451, 0.2467, 0.9483], ["Be", 0.069, 0.1807, 0.6449], ["N", 0.8405, 0.4634, 0.8199], ["N", 0.7764, 0.5794, 0.9443], ["O", 0.2771, 0.542, 0.8904], ["O", 0.0716, 0.9277, 0.7688], ["O", 0.2301, 0.1197, 0.758], ["O", 0.6345, 0.1232, 0.4654], ["Hf", 0.0099, 0.9801, 0.8296], ["O", 0.4657, 0.3869, 0.7952], ["O", 0.1496, 0.6029, 0.4607], ["O", 0.6785, 0.4382, 0.7349], ["Hf", 0.7206, 0.5263, 0.8797], ["Hf", 0.165, 0.6473, 0.6115], ["Be", 0.1834, 0.6312, 0.9224], ["Hf", 0.7328, 0.0037, 0.879], ["O", 0.1737, 0.5246, 0.9626], ["N", 0.1256, 0.1263, 0.4719], ["O", 0.8417, 0.8418, 0.5911], ["N", 0.8496, 0.3477, 0.9794], ["O", 0.5491, 0.487, 0.6284], ["N", 0.3507, 0.653, 0.6399], ["Hf", 0.2888, 0.4979, 0.5196], ["Hf", 0.8152, 0.9395, 0.5381], ["O", 0.6707, 0.6573, 0.766], ["N", 0.2277, 0.3341, 0.7829], ["N", 0.5195, 0.0854, 0.5933], ["N", 0.4794, 0.882, 0.6673], ["O", 0.0698, 0.2373, 0.9548], ["Hf", 0.2469, 0.9169, 0.8905], ["Hf", 0.9986, 0.7786, 0.7341], ["O", 0.9284, 0.6774, 0.7866], ["O", 0.3908, 0.1497, 0.6914], ["O", 0.3549, 0.381, 0.9837], ["O", 0.828, 0.9622, 0.8163], ["Be", 0.0884, 0.9304, 0.6545], ["N", 0.9691, 0.3975, 0.7287], ["Hf", 0.8893, 0.7261, 0.9231], ["O", 0.5499, 0.5606, 0.8733], ["Be", 0.2525, 0.1072, 0.696], ["O", 0.912, 0.6313, 0.7023], ["N", 0.744, 0.0356, 0.9478], ["O", 0.9579, 0.2718, 0.639], ["Be", 0.7559, 0.2327, 0.5377], ["O", 0.4723, 0.472, 0.4936], ["O", 0.1834, 0.728, 0.7332], ["Hf", 0.5233, 0.7649, 0.5154], ["Hf", 0.3866, 0.2665, 0.7491], ["Hf", 0.8388, 0.5157, 0.754], ["O", 0.4655, 0.6963, 0.7201], ["O", 0.334, 0.9, 0.7673], ["Hf", 0.8447, 0.1156, 0.655], ["O", 0.3583, 0.0402, 0.9346], ["N", 0.3626, 0.4312, 0.5758], ["O", 0.239, 0.3469, 0.4902], ["O", 0.5032, 0.719, 0.9485], ["Be", 0.6364, 0.1789, 0.5915], ["Hf", 0.9809, 0.0449, 0.9335], ["Hf", 0.7729, 0.0439, 0.753], ["O", 0.1091, 0.0617, 0.8802], ["N", 0.7064, 0.8263, 0.5003], ["Be", 0.6075, 0.1785, 0.812], ["O", 0.1562, 0.2103, 0.6832], ["Hf", 0.737, 0.2355, 0.9379], ["Hf", 0.1966, 0.1971, 0.8279], ["N", 0.8681, 0.1505, 0.8907], ["O", 0.9218, 0.906, 0.8929], ["O", 0.4798, 0.9695, 0.5027], ["N", 0.4427, 0.4112, 0.705]]}, "structure_after_r2scan": {"lattice_angstrom": [[10.88, 0.0, 0.0], [0.0, 10.88, 0.0], [0.0, 0.0, 30.399]], "sites_fractional": [["Si", 0.0276, 0.0202, 0.4546], ["Si", 0.2134, 0.2411, 0.453], ["Si", 0.0394, 0.5355, 0.4301], ["Si", 0.2578, 0.7154, 0.4463], ["Si", 0.5204, 0.0294, 0.4542], ["Si", 0.7434, 0.2227, 0.448], ["Si", 0.5265, 0.5193, 0.4445], ["Si", 0.7179, 0.7557, 0.45], ["Si", 0.1207, 0.365, 0.398], ["Si", 0.3727, 0.1386, 0.411], ["Si", 0.1369, 0.8753, 0.4107], ["Si", 0.3819, 0.613, 0.3971], ["Si", 0.637, 0.3718, 0.4051], ["Si", 0.8815, 0.1119, 0.4045], ["Si", 0.6143, 0.8849, 0.4021], ["Si", 0.8687, 0.6423, 0.4071], ["Si", 0.9907, 0.2428, 0.3565], ["Si", 0.256, 0.0033, 0.3624], ["Si", 0.0088, 0.7577, 0.361], ["Si", 0.2479, 0.4954, 0.3554], ["Si", 0.4999, 0.252, 0.3606], ["Si", 0.7501, 0.9999, 0.3579], ["Si", 0.5004, 0.7522, 0.3564], ["Si", 0.7548, 0.5033, 0.3598], ["Si", 0.125, 0.125, 0.3132], ["Si", 0.375, 0.375, 0.3132], ["Si", 0.125, 0.625, 0.3132], ["Si", 0.375, 0.875, 0.3132], ["Si", 0.625, 0.125, 0.3132], ["Si", 0.875, 0.375, 0.3132], ["Si", 0.625, 0.625, 0.3132], ["Si", 0.875, 0.875, 0.3132], ["Si", 0.0, 0.0, 0.2684], ["Si", 0.25, 0.25, 0.2684], ["Si", 0.0, 0.5, 0.2684], ["Si", 0.25, 0.75, 0.2684], ["Si", 0.5, 0.0, 0.2684], ["Si", 0.75, 0.25, 0.2684], ["Si", 0.5, 0.5, 0.2684], ["Si", 0.75, 0.75, 0.2684], ["Si", 0.125, 0.375, 0.2237], ["Si", 0.375, 0.125, 0.2237], ["Si", 0.125, 0.875, 0.2237], ["Si", 0.375, 0.625, 0.2237], ["Si", 0.625, 0.375, 0.2237], ["Si", 0.875, 0.125, 0.2237], ["Si", 0.625, 0.875, 0.2237], ["Si", 0.875, 0.625, 0.2237], ["Si", 0.0, 0.25, 0.1789], ["Si", 0.25, 0.0, 0.1789], ["Si", 0.0, 0.75, 0.1789], ["Si", 0.25, 0.5, 0.1789], ["Si", 0.5, 0.25, 0.1789], ["Si", 0.75, 0.0, 0.1789], ["Si", 0.5, 0.75, 0.1789], ["Si", 0.75, 0.5, 0.1789], ["Si", 0.125, 0.125, 0.1342], ["Si", 0.375, 0.375, 0.1342], ["Si", 0.125, 0.625, 0.1342], ["Si", 0.375, 0.875, 0.1342], ["Si", 0.625, 0.125, 0.1342], ["Si", 0.875, 0.375, 0.1342], ["Si", 0.625, 0.625, 0.1342], ["Si", 0.875, 0.875, 0.1342], ["Si", 0.9987, 0.0009, 0.09], ["Si", 0.2497, 0.2447, 0.0887], ["Si", 0.0009, 0.5009, 0.0916], ["Si", 0.25, 0.7486, 0.091], ["Si", 0.4999, 0.0018, 0.0858], ["Si", 0.7478, 0.2534, 0.0855], ["Si", 0.5013, 0.5021, 0.0888], ["Si", 0.749, 0.7477, 0.0879], ["Si", 0.1176, 0.3712, 0.048], ["Si", 0.375, 0.1325, 0.0387], ["Si", 0.1481, 0.8945, 0.0485], ["Si", 0.3729, 0.6259, 0.0449], ["Si", 0.6287, 0.3932, 0.0394], ["Si", 0.8773, 0.119, 0.0415], ["Si", 0.6251, 0.869, 0.0408], ["Si", 0.8819, 0.6193, 0.0442], ["Si", 0.9817, 0.2734, 0.9981], ["Si", 0.285, 0.9966, 0.9846], ["Si", 0.9845, 0.7954, 0.0208], ["Si", 0.2578, 0.4805, 0.0057], ["Si", 0.4784, 0.2889, 0.9964], ["Si", 0.7744, 0.9679, 0.9966], ["Si", 0.4716, 0.7674, 0.9977], ["Si", 0.7851, 0.4896, 0.9908], ["O", 0.1676, 0.4813, 0.6467], ["O", 0.1522, 0.5856, 0.8134], ["O", 0.607, 0.9116, 0.7704], ["Hf", 0.3579, 0.4647, 0.6448], ["O", 0.7414, 0.186, 0.7983], ["Hf", 0.1655, 0.3724, 0.915], ["N", 0.676, 0.2126, 0.6488], ["O", 0.3667, 0.8737, 0.9946], ["Hf", 0.6094, 0.8148, 0.712], ["O", 0.1343, 0.837, 0.8445], ["Hf", 0.9761, 0.4469, 0.6632], ["O", 0.6083, 0.6444, 0.4593], ["N", 0.3823, 0.8229, 0.8537], ["O", 0.3264, 0.0576, 0.8457], ["N", 0.8996, 0.1256, 0.7177], ["O", 0.6958, 0.9977, 0.6905], ["O", 0.5018, 0.141, 0.7789], ["Hf", 0.3035, 0.461, 0.825], ["N", 0.3886, 0.6136, 0.8002], ["Hf", 0.5216, 0.7188, 0.6174], ["Hf", 0.3137, 0.7997, 0.6869], ["Hf", 0.8628, 0.7261, 0.6416], ["Hf", 0.4342, 0.1687, 0.8986], ["Hf", 0.2582, 0.743, 0.7984], ["O", 0.174, 0.8173, 0.635], ["O", 0.256, 0.7501, 0.9242], ["O", 0.6325, 0.858, 0.8522], ["O", 0.9556, 0.9569, 0.4965], ["Be", 0.4846, 0.9912, 0.5573], ["Hf", 0.648, 0.3874, 0.6711], ["O", 0.8171, 0.8511, 0.7445], ["Hf", 0.7509, 0.7776, 0.8067], ["O", 0.3486, 0.7086, 0.4903], ["O", 0.4795, 0.8514, 0.5719], ["N", 0.5721, 0.6378, 0.5584], ["Hf", 0.5115, 0.5379, 0.7553], ["O", 0.0399, 0.6387, 0.9063], ["N", 0.0433, 0.383, 0.8672], ["O", 0.68, 0.7239, 0.6574], ["O", 0.7731, 0.1048, 0.5629], ["O", 0.7313, 0.3411, 0.8859], ["Hf", 0.8855, 0.279, 0.8409], ["N", 0.5764, 0.103, 0.8602], ["N", 0.82, 0.6837, 0.8641], ["O", 0.7976, 0.4716, 0.6508], ["N", 0.8987, 0.8693, 0.9811], ["O", 0.6578, 0.3043, 0.5617], ["Hf", 0.5478, 0.4525, 0.5611], ["Hf", 0.4166, 0.6747, 0.893], ["O", 0.2055, 0.9651, 0.6949], ["O", 0.9673, 0.8495, 0.6737], ["Hf", 0.9916, 0.5669, 0.8438], ["O", 0.8069, 0.2706, 0.4924], ["N", 0.2967, 0.2903, 0.8777], ["Hf", 0.0505, 0.2307, 0.7408], ["N", 0.0139, 0.1629, 0.8065], ["O", 0.0238, 0.0493, 0.6345], ["O", 0.1767, 0.6085, 0.5488], ["Hf", 0.5294, 0.0697, 0.6574], ["O", 0.1528, 0.9731, 0.9572], ["O", 0.9839, 0.6088, 0.6179], ["Hf", 0.4739, 0.9571, 0.817], ["Be", 0.2107, 0.9724, 0.7502], ["N", 0.5423, 0.2429, 0.948], ["Be", 0.0679, 0.1791, 0.6456], ["N", 0.8385, 0.4624, 0.8201], ["N", 0.774, 0.5736, 0.9433], ["O", 0.274, 0.5381, 0.8901], ["O", 0.0735, 0.9239, 0.7695], ["O", 0.2303, 0.1161, 0.7572], ["O", 0.6352, 0.1238, 0.464], ["Hf", 0.0083, 0.975, 0.8301], ["O", 0.4653, 0.3864, 0.794], ["O", 0.1485, 0.6063, 0.4576], ["O", 0.68, 0.437, 0.7343], ["Hf", 0.7168, 0.523, 0.8789], ["Hf", 0.1657, 0.6468, 0.6101], ["Be", 0.1815, 0.6278, 0.923], ["Hf", 0.7293, 0.001, 0.8793], ["O", 0.1742, 0.5232, 0.963], ["N", 0.123, 0.13, 0.4687], ["O", 0.8459, 0.8396, 0.5905], ["N", 0.8508, 0.3457, 0.9787], ["O", 0.5501, 0.4898, 0.6279], ["N", 0.3509, 0.6526, 0.6387], ["Hf", 0.2935, 0.4962, 0.5197], ["Hf", 0.8202, 0.9385, 0.5376], ["O", 0.669, 0.6568, 0.7658], ["N", 0.2282, 0.3309, 0.7829], ["N", 0.5219, 0.0879, 0.5931], ["N", 0.4793, 0.8817, 0.6671], ["O", 0.0685, 0.2329, 0.9545], ["Hf", 0.2455, 0.9132, 0.891], ["Hf", 0.9977, 0.7763, 0.7344], ["O", 0.9268, 0.6766, 0.7871], ["O", 0.3895, 0.1484, 0.6908], ["O", 0.3567, 0.3801, 0.9836], ["O", 0.8271, 0.9584, 0.8169], ["Be", 0.0897, 0.9295, 0.655], ["N", 0.9688, 0.3957, 0.7289], ["Hf", 0.8863, 0.7227, 0.924], ["O", 0.5454, 0.5571, 0.8725], ["Be", 0.2515, 0.1056, 0.6975], ["O", 0.915, 0.6279, 0.7021], ["N", 0.738, 0.0323, 0.9474], ["O", 0.9571, 0.2703, 0.6402], ["Be", 0.7595, 0.2313, 0.537], ["O", 0.4754, 0.4731, 0.4934], ["O", 0.1822, 0.7258, 0.7324], ["Hf", 0.5239, 0.7667, 0.515], ["Hf", 0.3875, 0.2649, 0.7485], ["Hf", 0.8388, 0.5131, 0.7545], ["O", 0.4661, 0.6937, 0.7184], ["O", 0.3336, 0.8963, 0.767], ["Hf", 0.845, 0.1121, 0.6556], ["O", 0.3563, 0.0367, 0.9352], ["N", 0.3667, 0.4292, 0.5751], ["O", 0.2401, 0.3475, 0.4898], ["O", 0.5053, 0.7187, 0.9488], ["Be", 0.6384, 0.182, 0.5923], ["Hf", 0.9814, 0.0423, 0.9337], ["Hf", 0.771, 0.0413, 0.7538], ["O", 0.1075, 0.0567, 0.8803], ["N", 0.7089, 0.8274, 0.4997], ["Be", 0.6046, 0.1756, 0.8124], ["O", 0.1555, 0.208, 0.6837], ["Hf", 0.7348, 0.2336, 0.9383], ["Hf", 0.1977, 0.1924, 0.8274], ["N", 0.8662, 0.149, 0.8914], ["O", 0.9205, 0.9033, 0.8936], ["O", 0.4812, 0.971, 0.5025], ["N", 0.4457, 0.4095, 0.7037]]}, "definitions": "The barrier for holes is the channel's valence edge less the insulator's, and that for electrons is the insulator's conduction edge less the channel's. By our own rule, the glass's valence edge passes over one filled level for every 20 anions, which in oxides usually puts it 0.2 to 0.7 eV under the highest, and with nitrogen can put it further. Its conduction edge passes over up to as many empty levels that are spread over fewer than ten atoms.", "run_times": ["r²SCAN and HSE06 on the channel's crystal in our DFT code (8 atoms): 26 s on 16 vCPUs (Intel Xeon).", "melt, quench and vibrations of the glass with PET-MAD, 6 runs (108 atoms): 1,067 to 4,446 s each on 4 vCPUs (AMD EPYC, Intel Xeon).", "r²SCAN relaxation of the glass in our DFT code, 6 runs (108 atoms): 284 to 1,120 s each on 16 vCPUs (AMD EPYC, Intel Xeon).", "levels of the glass in our DFT code, once with HSE06 and twice with dielectric-dependent PBE0, 6 runs (108 atoms): 566 to 834 s each on 16 vCPUs (AMD EPYC, Intel Xeon).", "melt and quench of the insulator on the channel with PET-MAD, 10 runs (220 atoms): 476 to 1,952 s each on 16 vCPUs (AMD EPYC, Intel Xeon).", "r²SCAN relaxation of the stack in our DFT code, 10 runs (220 atoms): 134 to 892 s each on 16 vCPUs (AMD EPYC, Intel Xeon)."]}